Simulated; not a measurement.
{"series": "Permittivity and gap: perovskite SrTiO₃ with 1 M for Sr in 4 formula units, stress-free", "what_changes": "M", "about": "These values are gathered from the members' own records, and the series may have further members that aren't given here. A pair of members is compared in the methods that have both. The methods disagree on it if two put it in opposite orders, each by more than any stated margin, and it's otherwise too close to tell if one is within that margin. Signs are counted likewise. A percentage is null where the mean size is within the margin. Agreement between methods doesn't show that they're right.", "quantities": [{"quantity": "1000 over the mean static permittivity"}, {"quantity": "the permittivity between fields of ±1 MV/cm along the most polarisable axis", "methods_and_checks": ["DFT in VASP at 0 K, in small ordered cells, from structures that the learned potential PET-MAD proposed. Each functional has its own relaxations. Of the checks against measurements that bear on such cells, r²SCAN+rVV10 passed none and missed 1, as the members' records say. A doped cell is one arrangement in one shape of cell, either of which can decide the sign of a change."]}, {"quantity": "the gap, in eV", "methods_and_checks": ["DFT in VASP at 0 K, in small ordered cells, from structures that the learned potential PET-MAD proposed. Each functional has its own relaxations, but for the hybrids and any G₀W₀, which are on the r²SCAN+rVV10 structures. Of the checks against measurements that bear on such cells, HSE06 passed 1 and missed none, as the members' records say. A doped cell is one arrangement in one shape of cell, either of which can decide the sign of a change."], "agreement": {"margin": 0.02, "all methods": {"on_each_pair's_order": {"agree": 5, "disagree": 1}}}}]}